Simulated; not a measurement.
{"series": "Silicides of one structure (CuAl2 type) with 33% Si", "what_changes": "the metal", "about": "These values are gathered from the members' own records, and the series may have further members that aren't given here. A pair of members is compared in the methods that have both. The methods disagree on it if two put it in opposite orders, each by more than any stated margin, and it's otherwise too close to tell if one is within that margin. Signs are counted likewise. A percentage is null where the mean size is within the margin. Agreement between methods doesn't show that they're right.", "quantities": [{"quantity": "the mean ρλ at 295 K, in 1e-16 Ω m²", "methods_and_checks": ["Plane-wave PAW DFT in our DFT code, on perfect crystals, each at its functional's own 0 K lattice."], "members": [{"member": "Cu (fcc), as the reference", "r²SCAN": 6.57, "PBEsol": 6.52, "RPBE": 6.92, "r²SCAN with spin–orbit coupling": 6.58, "LAK": 6.59, "TASK": 6.57, "HSE06": 6.58, "r²SCAN in VASP": 6.57}, {"member": "Hf2Si (CuAl2 type)", "r²SCAN": 20.4, "PBEsol": 18.7, "RPBE": 19.5, "r²SCAN with spin–orbit coupling": 20.8, "LAK": 21.2, "TASK": 21.0, "HSE06": 21.6}, {"member": "Ta2Si (CuAl2 type)", "note": "In HSE06 the program warned of a possible lower state, with a gap or unpaired spins, though true metals can get that warning too. A search of the primitive cell found none.", "r²SCAN": 16.6, "PBEsol": 17.2, "RPBE": 17.0, "r²SCAN with spin–orbit coupling": 23.4, "LAK": 16.1, "TASK": 15.9, "HSE06": 16.5}, {"member": "Zr2Si (CuAl2 type)", "r²SCAN": 19.3, "PBEsol": 18.0, "RPBE": 18.4, "r²SCAN with spin–orbit coupling": 19.4, "LAK": 20.0, "TASK": 19.4, "HSE06": 20.3}], "agreement": {"margin": 0.05, "PBEsol against r²SCAN": {"on_each_member's_sign": {"agree": 4, "disagree": 0}, "on_each_pair's_order": {"agree": 6, "disagree": 0}, "mean_difference": -0.613, "mean_absolute_difference_as_percent_of_the_mean_size": 5.8, "mean_absolute_difference_in_changes_between_members_as_percent_of_their_mean_size": 18.4}, "RPBE against r²SCAN": {"on_each_member's_sign": {"agree": 4, "disagree": 0}, "on_each_pair's_order": {"agree": 6, "disagree": 0}, "mean_difference": -0.263, "mean_absolute_difference_as_percent_of_the_mean_size": 4.1, "mean_absolute_difference_in_changes_between_members_as_percent_of_their_mean_size": 11.7}, "r²SCAN with spin–orbit coupling against r²SCAN": {"on_each_member's_sign": {"agree": 4, "disagree": 0}, "on_each_pair's_order": {"agree": 4, "disagree": 2}, "mean_difference": 1.83, "mean_absolute_difference_as_percent_of_the_mean_size": 11.6, "mean_absolute_difference_in_changes_between_members_as_percent_of_their_mean_size": 46.8}, "LAK against r²SCAN": {"on_each_member's_sign": {"agree": 4, "disagree": 0}, "on_each_pair's_order": {"agree": 6, "disagree": 0}, "mean_difference": 0.255, "mean_absolute_difference_as_percent_of_the_mean_size": 3.2, "mean_absolute_difference_in_changes_between_members_as_percent_of_their_mean_size": 10.4}, "TASK against r²SCAN": {"on_each_member's_sign": {"agree": 4, "disagree": 0}, "on_each_pair's_order": {"agree": 6, "disagree": 0}, "mean_difference": 0.0, "mean_absolute_difference_as_percent_of_the_mean_size": 2.2, "mean_absolute_difference_in_changes_between_members_as_percent_of_their_mean_size": 9.1}, "HSE06 against r²SCAN": {"on_each_member's_sign": {"agree": 4, "disagree": 0}, "on_each_pair's_order": {"agree": 6, "disagree": 0}, "mean_difference": 0.528, "mean_absolute_difference_as_percent_of_the_mean_size": 3.7, "mean_absolute_difference_in_changes_between_members_as_percent_of_their_mean_size": 11.1}}}, {"quantity": "the bulk's mean phonon-limited resistivity at 295 K, in µΩ cm", "methods_and_checks": [{"for": ["Cu (fcc), as the reference"], "about": "Plane-wave PAW DFT in our DFT code, on perfect crystals, each at its functional's own 0 K lattice. The linearised Boltzmann equation was solved with harmonic phonons and their couplings from density-functional perturbation theory. It leaves out thermal expansion, anharmonicity, defects, and scattering by other electrons or by spins. A mean resistivity is that of the mean conductivity. A mean free path is the Fermi surface's ρλ over the resistivity, unless it's weighted by the current. This method passed its lab check on elemental metals. At room temperature the main method differed from the measured phonon-limited resistivities of 7 nonmagnetic cubic metals by 8% on average (6 too low), and gave no value for one hexagonal one. In the one magnet, whose scattering by spins it leaves out, it was 55% too low. It differed from less certain values for Ru by 13% on average (all too low)."}, {"for": ["Hf2Si (CuAl2 type)", "Ta2Si (CuAl2 type)", "Zr2Si (CuAl2 type)"], "about": "Plane-wave PAW DFT in our DFT code, on perfect crystals, each at its functional's own 0 K lattice. The linearised Boltzmann equation was solved with harmonic phonons and their couplings from density-functional perturbation theory. It leaves out thermal expansion, anharmonicity, defects, and scattering by other electrons or by spins. A mean resistivity is that of the mean conductivity. A mean free path is the Fermi surface's ρλ over the resistivity, unless it's weighted by the current. This method missed its lab check. At room temperature the main method differed from the measured phonon-limited resistivities of 10 compounds by a factor of 1.6 on average (7 too low). Studies of one compound can differ by 70%. It differed from 16 less certain values, most of which include defects' resistance, by a factor of 1.9 on average (15 too low)."}], "members": [{"member": "Cu (fcc), as the reference", "r²SCAN": 1.66, "PBEsol": 1.62, "RPBE": 1.87}, {"member": "Hf2Si (CuAl2 type)", "r²SCAN": 22.4, "PBEsol": 21.3, "RPBE": 25.1, "r²SCAN with spin–orbit coupling": 23.3}, {"member": "Ta2Si (CuAl2 type)", "r²SCAN": 36.3, "PBEsol": 36.5, "RPBE": 39.0, "r²SCAN with spin–orbit coupling": 38.3}, {"member": "Zr2Si (CuAl2 type)", "r²SCAN": 20.1, "PBEsol": 19.2, "RPBE": 21.4, "r²SCAN with spin–orbit coupling": 20.2}], "agreement": {"margin": 0.05, "PBEsol against r²SCAN": {"on_each_member's_sign": {"agree": 4, "disagree": 0}, "on_each_pair's_order": {"agree": 6, "disagree": 0}, "mean_difference": -0.46, "mean_absolute_difference_as_percent_of_the_mean_size": 2.8, "mean_absolute_difference_in_changes_between_members_as_percent_of_their_mean_size": 4.5}, "RPBE against r²SCAN": {"on_each_member's_sign": {"agree": 4, "disagree": 0}, "on_each_pair's_order": {"agree": 6, "disagree": 0}, "mean_difference": 1.73, "mean_absolute_difference_as_percent_of_the_mean_size": 8.6, "mean_absolute_difference_in_changes_between_members_as_percent_of_their_mean_size": 8.4}, "r²SCAN with spin–orbit coupling against r²SCAN": {"on_each_member's_sign": {"agree": 3, "disagree": 0}, "on_each_pair's_order": {"agree": 3, "disagree": 0}, "mean_difference": 1.0, "mean_absolute_difference_as_percent_of_the_mean_size": 3.8, "mean_absolute_difference_in_changes_between_members_as_percent_of_their_mean_size": 11.7}}}, {"quantity": "the mean resistivity of a 10 nm square line with diffuse walls at 295 K, in µΩ cm", "methods_and_checks": ["Plane-wave PAW DFT in our DFT code, on perfect crystals, each at its functional's own 0 K lattice. Each film or square line is a flawless single crystal at 295 K, with the bulk's bands, and with walls that are assumed to scatter every electron diffusely. Grain boundaries, liners, surface states and confinement are left out, so the narrowest widths only show that model's limit. It's solved in the relaxation-time approximation, in which each state takes the transport time of the nearest patch of the Fermi surface in the bulk's full Boltzmann solution for scattering by phonons. A mean is over 192 evenly spread orientations, as for long grains in series. This model passed its lab check on elemental metals' films. With diffuse faces the main method differed from 16 measured rises in resistivity of thin single-crystal films, of 6 elemental metals and nearly all from one laboratory, by 39% on average (12 too low), where our limit for passing is 50%, and gave about half of the one magnet's. It differed from 12 less certain values by a factor of 1.5 on average. An earlier study of this model missed a stricter limit on more films. Lines are unchecked. No compound has a firm check."], "members": [{"member": "Cu (fcc), as the reference", "r²SCAN": 8.12, "PBEsol": 8.03, "RPBE": 8.68}, {"member": "Hf2Si (CuAl2 type)", "r²SCAN": 54.1, "PBEsol": 50.3, "RPBE": 58.1, "r²SCAN with spin–orbit coupling": 55.1}, {"member": "Ta2Si (CuAl2 type)", "r²SCAN": 54.2, "PBEsol": 55.3, "RPBE": 57.3, "r²SCAN with spin–orbit coupling": 63.4}, {"member": "Zr2Si (CuAl2 type)", "r²SCAN": 48.5, "PBEsol": 43.8, "RPBE": 49.2, "r²SCAN with spin–orbit coupling": 48.6}], "agreement": {"margin": 0.2, "PBEsol against r²SCAN": {"on_each_member's_sign": {"agree": 4, "disagree": 0}, "on_each_pair's_order": {"agree": 5, "disagree": 0, "too_close_to_tell": 1}, "mean_difference": -1.87, "mean_absolute_difference_as_percent_of_the_mean_size": 5.9, "mean_absolute_difference_in_changes_between_members_as_percent_of_their_mean_size": 14.7}, "RPBE against r²SCAN": {"on_each_member's_sign": {"agree": 4, "disagree": 0}, "on_each_pair's_order": {"agree": 5, "disagree": 0, "too_close_to_tell": 1}, "mean_difference": 2.09, "mean_absolute_difference_as_percent_of_the_mean_size": 5.1, "mean_absolute_difference_in_changes_between_members_as_percent_of_their_mean_size": 8.8}, "r²SCAN with spin–orbit coupling against r²SCAN": {"on_each_member's_sign": {"agree": 3, "disagree": 0}, "on_each_pair's_order": {"agree": 2, "disagree": 0, "too_close_to_tell": 1}, "mean_difference": 3.43, "mean_absolute_difference_as_percent_of_the_mean_size": 6.6, "mean_absolute_difference_in_changes_between_members_as_percent_of_their_mean_size": 159.6}}}]}